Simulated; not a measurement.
{"title": "A matched pair for the selective deposition of Mo: Mo(NtBu)₂(NMe₂)₂, with SiMe₂(NMe₂)₂ as the inhibitor, on Mo(110) and on Si₃N₄", "precursor": "Mo(NtBu)₂(NMe₂)₂ [bis(tert-butylimido)bis(dimethylamido)molybdenum]", "inhibitor": "SiMe₂(NMe₂)₂ [bis(dimethylamino)dimethylsilane]", "co-reactant": "H₂ [hydrogen]", "series": ["Selective deposition: each precursor, after SiMe₂(NMe₂)₂ [bis(dimethylamino)dimethylsilane], on two surfaces. The first is bare Mo(110), and the second is amorphous Si₃N₄ with 4.3 NH₂ and 4.3 NH per nm²", "Selective deposition: Mo(NtBu)₂(NMe₂)₂ [bis(tert-butylimido)bis(dimethylamido)molybdenum], after each inhibitor, on two surfaces. The first is bare Mo(110), and the second is amorphous Si₃N₄ with 4.3 NH₂ and 4.3 NH per nm²"], "method": "Plane-wave PAW DFT, on periodic slabs. Learned potentials quenched any glass and proposed the poses and paths, and r²SCAN+rVV10 refined the lowest, so it gives the structures, bond lengths and charges. The other functionals' energies are single points on those structures, with hybrids only where the slab has a gap. A lower pose or path may exist, and only a few sorts of first reaction were searched. On a layer those were up to three sorts at what is left of the surface, and one attack on the inhibitor.", "known_errors": "Such calculations failed our test of whether they predict a measured selectivity. A kinetic rule, which we fixed beforehand, turned their energies into a call of growth on one surface, on the other, or with no selectivity. It was right for 22 of 50 published cases (44%), where always saying “no selectivity” is right for 25. Of the 25 selective cases it got 6 and had 3 backwards, and it called 9 of the other 25 selective. Where all the functionals agreed it was right for 19 of 38. On 24 further cases it got 11, as does that same guess. This tests the slabs, the energies and that rule together, and says nothing of any one energy's accuracy. The simpler comparisons of rates that are given here weren't tested themselves, and neither they nor the methods' agreement should be read as a forecast of whether or where a film grows. Each surface is one small, ideal patch, which is taken to stay as it is. A rate is that of the most reactive site that was found, however scarce, so a face with few such sites can seem as reactive as one with many. Steps, grain boundaries, dirt, later reactions, the precursor's decomposition in the gas and the growth of nuclei are left out, so a ratio of first steps' rates isn't a film's selectivity. This method's transition states missed our check against measurements: r²SCAN+rVV10 put 18 of 19, mostly of small molecules on silicon and metals, lower against the gas than experiments do, and was off by 0.38 eV on average (76% of their mean size, or 3.7 decades in a rate at 250 °C), and rev-vdW-DF2 by 0.30 eV (59%). A second check judged r²SCAN+rVV10's mean errors by pass marks that we fixed beforehand. Its measurements are mostly of small molecules, and its desorptions mostly of weakly bound ones, near 200 K. The 55 free-energy barriers to desorption from metals were 22% off, mostly too high, which passes, but is no better than guessing one value for all (rev-vdW-DF2 was 30% off, mostly too low, and misses). Without Au and Ag r²SCAN+rVV10's error is 32%, which would miss. The 31 on bare oxides and graphite were 18% off, which passes (rev-vdW-DF2 was 29% off, and misses). The 20 prefactors of desorption were 1.5 decades off, mostly too high, which only just passes, but is no better than guessing one value for all. The 16 free-energy barriers to a first reaction on metals were 26% off, mostly too low, which misses (rev-vdW-DF2 was 26% off, mostly too low, and misses). The 14 free-energy barriers to a layer's decomposition on metals were 51% off, mostly too high, which misses, and is no better than guessing one value for all (rev-vdW-DF2 was 50% off, and misses). The worst was four times too high, in a perfect layer that left its fragments no free site, and 3 more layers gave no value. The 10 chances that a precursor reacts at a collision were 4.2 decades off, too high in 8, which misses, and is no better than guessing one value for all (rev-vdW-DF2 was 4.0 decades off, too high in 8, and misses). About half of those references are our estimates from the dose that saturates a face, whereas the calculation is for its best site. The 12 chances that H₂ or CH₄ reacts at a collision with a metal were 1.6 decades off, too high in 12, which passes (rev-vdW-DF2 was 1.0 decades off, too high in 10, and passes). The 43 full layers' densities were 27% off, which misses. On metals the outcome was right for 42 of 43 molecules that react on heating, and 18 of 27 that leave whole, which misses. Another 5 of its slowest cases hadn't ended. No rate was checked for a precursor of Mo, Ru or Hf, on a native oxide, or for any precursor on a layer. The Si₃N₄ slab isn't in its lowest form. The values here count from the slab as it was prepared, unless they say otherwise.", "definitions": "Energies are electronic ones, in eV, with no zero-point term. A binding energy, a top and a reaction energy count from the surface and the molecule apart, and are negative where they lie lower. A reaction's top is its highest saddle, or what stands in for one, and its products may lie higher still. Its barrier is that top above the whole molecule's bound state, as it's given. No barrier was searched between that state and the gas or a path's start, so the desorption barrier is taken as the binding's size. A reaction's values are those of the site where its path was followed, and its product may lie lower at another. A table of the fastest reaction's rates takes each method's own fastest at each temperature. But on a layer each reaction's way in from the gas was followed too, and gives the top where it's the harder step. A layer's loss counts from the intact layer, with any co-reactant apart. It's that of one of the better-held molecules, so a weaker one may go sooner, and the last ones later. A method that has no value for it is given r²SCAN+rVV10's in the fates. Those and the uptakes are a freshly dosed layer's, before any co-reactant. A star marks what is bound to the surface, and ·H a molecule or ligand that has taken up a hydrogen.", "rates": {"about": "Rates are by transition-state theory, from each named method's energies on r²SCAN+rVV10's structures, with a value for each temperature. The spread is the range of the methods' logarithms. rev-vdW-DF2 and optB88-vdW are close kin, so their agreement shows little. Gases are ideal, with their translation, rigid rotation, symmetry number and spin. Calculated vibrations are r²SCAN+rVV10's harmonic ones, of the whole molecule and of the surface's light atoms that it engages. A small imaginary one counts as real, and any under 50 cm⁻¹ is raised to that. Estimated vibrations come from a rule of ours, which turns a gas's rigid motions into soft vibrations and is fitted to calculated ones, so their prefactors are only typical ones. On 919 calculated states, most of them outside that fit, it misses the free energy's thermal part by 12% on average (about 13-fold in a rate at 280 °C), and by far more with bulky ligands, so it's shifted to match a like calculated state where there is one. For a bulky precursor that is bonded or reacting on an insulator's layer, that shift instead comes from fits of ours to how tightly its structure is held, made on about 4,000 calculated states. With each face left out in turn, they miss those states' thermal part by 5% on average (about threefold in a rate at 250 °C). They're less sure in the most crowded states, and at a top that is no saddle. On a conductor's layer the same fits are used, and are less sure, since they were made on insulators. They're corrected there by half of their mean miss on the clean face, for that precursor or else for others. Every site is taken to cover 0.2 nm², to match the calculated one, to ignore its neighbours and to trap each molecule that strikes it while it's empty. Desorption follows from that by detailed balance. “At once” marks a constant over kT/h, about 10¹³ s⁻¹, where this theory fails and no spread is given. A reaction's rate is how fast an unreacted site is converted for good, if that were its only reaction. A product can fall back until its by-product leaves, or until a further step uses it up, which is assumed to take a second. Only the time that a site spends unreacted is counted, so a rate can exceed that step's. A layer's group that leaves as a molecule counts as lost only once it's in the gas. An H atom that splits off an arriving molecule on a metal is assumed not to return. The rate includes the wait for a molecule, so it can't exceed the collisions, and methods that all reach that limit may still differ on the barrier. Tunnelling, other conformers and a weakly bound molecule's free gliding are left out, so the spread isn't the whole error. These are single steps on an ideal face, and not rates of growth.", "celsius": [150, 250, 350], "pressures_Pa": {"precursor": 10, "inhibitor": 100, "co-reactant": 100}}, "surfaces": {"Mo(110)": {"is": "bare Mo(110)", "work_function_eV": {"r²SCAN+rVV10": 4.75}}, "Si₃N₄": {"is": "amorphous Si₃N₄ with 4.3 NH₂ and 4.3 NH per nm²", "note": "This is one patch of 1.2 nm² of one glass, whose sites differ from each other and from other patches'. Its top has tetrahedra that share an edge, which may be unusually reactive.", "slab's_band_edges_from_the_vacuum_eV": {"r²SCAN+rVV10": {"highest_filled": -4.53, "lowest_empty": -0.76}, "HSE06-D3(BJ)": {"highest_filled": -5.15, "lowest_empty": -0.75}}}}, "precursor_on_the_clean_surfaces": {"Mo(110)": {"cell": "1.54 nm², 88 atoms before the gas, 3×3 k-points and 510 eV", "whole_molecule": {"held_by": "4 bonds between its N and the face's Mo and 4 bonds between its Mo and the face's Mo", "shortest_distances_Å": {"its N to the face's Mo": 1.97, "its Mo to the face's Mo": 2.65}, "its_most_stretched_bond": "Mo–N, by 18%", "bader_charge_of_the_bound_molecule_e": -1.7, "binding_energy_eV": {"r²SCAN+rVV10": -5.3, "rev-vdW-DF2": -4.66, "optB88-vdW": -4.65, "spread": "0.65 eV (12%)"}, "vibrations": "calculated", "desorption": {"log10_prefactor_per_second_at_250_C": 24.0, "log10_rate_constant_per_second": {"r²SCAN+rVV10": [-39.7, -27.5, -19.2], "rev-vdW-DF2": [-32.1, -21.3, -14.1], "optB88-vdW": [-31.9, -21.2, -14.0], "spread": [7.8, 6.3, 5.2]}}}, "fastest_reaction_by_r²SCAN+rVV10_at_250_C": {"equation": "Mo(NtBu)₂(NMe₂)₂ → Mo(NtBu)(NMe₂)₂* + NtBu*", "sort": "scission of its Mo–NtBu bond", "lengths_at_its_top_Å": {"Mo–N, parting": 3.67}, "bader_charge_of_the_gas's_atoms_at_its_end_e": -1.91, "reaction_energy_eV": {"r²SCAN+rVV10": -6.19, "rev-vdW-DF2": -5.48, "optB88-vdW": -5.5, "spread": "0.71 eV (11%)"}, "vibrations": "calculated", "log10_prefactor_per_second_at_250_C": 13.8}, "other_reactions": [{"equation": "Mo(NtBu)₂(NMe₂)₂ → Mo(NtBu)₂(NMe₂)* + NMe₂*", "doubts": ["Some of these results are doubtful; see the notes after them."], "r²SCAN+rVV10": {"reaction_energy_eV": -5.79}, "notes_on_the_results": {"doubts": ["Its reaction energy is that of a lower form of the product, to which no way was calculated."]}}, {"equation": "Mo(NtBu)₂(NMe₂)₂ → C₁₂H₂₉MoN₄* + H*, by C–H scission", "doubts": ["Some of these results are doubtful; see the notes after them."], "r²SCAN+rVV10": {"reaction_energy_eV": -6.25}, "notes_on_the_results": {"doubts": ["Another proposed path, which might be lower, came to nothing in DFT.", "Its reaction energy is that of a lower form of the product, to which no way was calculated."]}}]}, "Si₃N₄": {"cell": "2.33 nm², 210 atoms before the gas, 1×1 k-points and 510 eV", "whole_molecule": {"held_by": "no bond or hydrogen bond, going by distances", "shortest_distances_Å": {"its Mo to the face's H": 3.03}, "bader_charge_of_the_bound_molecule_e": -0.01, "binding_energy_eV": {"r²SCAN+rVV10": -1.11, "rev-vdW-DF2": -0.93, "optB88-vdW": -1.3, "HSE06-D3(BJ)": -1.22, "ωB97M-V": -1.21, "spread": "0.37 eV (33%)"}, "vibrations": "calculated", "desorption": {"log10_prefactor_per_second_at_250_C": 19.0, "log10_rate_constant_per_second": {"r²SCAN+rVV10": [7.0, 9.3, 10.9], "rev-vdW-DF2": [9.2, 11.1, 12.3], "optB88-vdW": [4.8, 7.5, 9.3], "HSE06-D3(BJ)": [5.7, 8.3, 10.0], "ωB97M-V": [5.8, 8.4, 10.0], "spread": [4.4, 3.6, 3.0]}}}, "fastest_reaction_by_r²SCAN+rVV10_at_250_C": {"equation": "N–H* + Mo(NtBu)₂(NMe₂)₂ → N–Mo(NtBu)₂(NMe₂)* + HNMe₂", "sort": "exchange of its NMe₂ with the face's N–H", "lengths_at_its_top_Å": {"N–H, parting": 1.27, "H–N, forming": 1.35, "Mo–N, forming": 2.37}, "reaction_energy_with_the_by_product_in_the_gas_eV": {"r²SCAN+rVV10": -0.75, "rev-vdW-DF2": -0.62, "optB88-vdW": -0.9, "HSE06-D3(BJ)": -1.0, "ωB97M-V": -0.89, "spread": "0.38 eV (51%)"}, "desorption_barrier_of_the_by_product_eV": "The products lie under 0.1 eV higher apart than where the path ended, which may be a strained state.", "vibrations": "calculated", "log10_prefactor_per_second_at_250_C": 10.0}, "other_reactions": [{"equation": "Mo(NtBu)₂(NMe₂)₂ → MoC₁₂H₃₀N₄*, with new covalent bonds, with further changes of bonds", "doubts": ["Some of these results are doubtful; see the notes after them."], "r²SCAN+rVV10": {"reaction_energy_eV": -1.83}, "notes_on_the_results": {"doubts": ["Bonds other than its own changed too, and the energies include that.", "Its reaction energy is that of a lower form of the product, to which no way was calculated."]}}, {"equation": "N–H* + Mo(NtBu)₂(NMe₂)₂ → N–Mo(NtBu)(NHtBu)(NMe₂)₂*", "r²SCAN+rVV10": {"reaction_energy_eV": -0.72}, "notes_on_the_results": {"doubts": ["At 250 °C its product mostly falls back.", "A path with a saddle 0.32 eV lower was passed over, for its poorer product or its other stages."]}}]}}, "inhibitor_on_the_clean_surfaces": {"Mo(110)": {"cell": "1.12 nm², 64 atoms before the gas, 3×3 k-points and 510 eV", "doubts": ["Some of these results are doubtful; see the notes after them."], "whole_molecule": {"held_by": "2 bonds between its N and the face's Mo, 2 bonds between its Si and the face's Mo and 2 bonds between its C and the face's Mo", "shortest_distances_Å": {"its N to the face's Mo": 2.25, "its Si to the face's Mo": 2.76, "its C to the face's Mo": 2.63}, "its_most_stretched_bond": "Si–N, by 16%", "bader_charge_of_the_bound_molecule_e": -0.75, "binding_energy_eV": {"r²SCAN+rVV10": -1.84, "rev-vdW-DF2": -1.55, "optB88-vdW": -1.46, "spread": "0.38 eV (21%)"}, "vibrations": "calculated", "desorption": {"log10_prefactor_per_second_at_250_C": 21.4, "log10_rate_constant_per_second": {"r²SCAN+rVV10": [-0.8, 3.5, 6.3], "rev-vdW-DF2": [2.6, 6.2, 8.7], "optB88-vdW": [3.7, 7.1, 9.4], "spread": [4.5, 3.6, 3.1]}}}, "fastest_reaction_by_r²SCAN+rVV10_at_250_C": {"equation": "SiMe₂(NMe₂)₂ → C₆H₁₇N₂Si* + H*, by C–H scission", "doubts": ["Some of these results are doubtful; see the notes after them."], "sort": "scission of one of its C–H bonds", "lengths_at_its_top_Å": {"C–H, parting": 1.44}, "bader_charge_of_the_gas's_atoms_at_its_end_e": -1.15, "reaction_energy_eV": {"r²SCAN+rVV10": -2.79, "rev-vdW-DF2": -2.43, "optB88-vdW": -2.37, "spread": "0.42 eV (15%)"}, "vibrations": "calculated and estimated", "log10_prefactor_per_second_at_250_C": 13.2, "notes_on_the_results": {"doubts": ["Its reaction energy is that of a lower form of the product, to which no way was calculated."]}}, "other_reactions": [{"equation": "SiMe₂(NMe₂)₂ → SiMe₂(NMe₂)* + NMe₂*", "doubts": ["Some of these results are doubtful; see the notes after them."], "r²SCAN+rVV10": {"reaction_energy_eV": -2.49}, "notes_on_the_results": {"doubts": ["On its path the molecule comes near its periodic image, so the values include that contact."]}}], "notes_on_the_results": {"doubts": ["The bound molecule comes within 3.0 Å of its periodic image, so its energy includes that contact."]}}, "Si₃N₄": {"cell": "1.16 nm², 105 atoms before the gas, 1×1 k-points and 510 eV", "whole_molecule": {"held_by": "1 hydrogen bond between its N and the face's H", "shortest_distances_Å": {"its N to the face's H": 2.31}, "bader_charge_of_the_bound_molecule_e": 0.0, "binding_energy_eV": {"r²SCAN+rVV10": -0.75, "rev-vdW-DF2": -0.66, "optB88-vdW": -0.92, "HSE06-D3(BJ)": -0.81, "ωB97M-V": -0.87, "spread": "0.26 eV (35%)"}, "vibrations": "calculated", "desorption": {"log10_prefactor_per_second_at_250_C": 18.2, "log10_rate_constant_per_second": {"r²SCAN+rVV10": [10.6, 12.0, 13.0], "rev-vdW-DF2": [11.7, 12.9, "at once"], "optB88-vdW": [8.6, 10.4, 11.7], "HSE06-D3(BJ)": [9.9, 11.5, 12.5], "ωB97M-V": [9.2, 11.0, 12.1], "spread": [3.1, 2.5, null]}}}, "fastest_reaction_by_r²SCAN+rVV10_at_250_C": {"equation": "N–H* + SiMe₂(NMe₂)₂ → N–SiMe₂(NMe₂)* + HNMe₂", "sort": "exchange of its NMe₂ with the face's N–H", "lengths_at_its_top_Å": {"N–H, parting": 1.69, "H–N, forming": 1.07, "Si–N, forming": 2.45}, "reaction_energy_with_the_by_product_in_the_gas_eV": {"r²SCAN+rVV10": -0.47, "rev-vdW-DF2": -0.41, "optB88-vdW": -0.56, "HSE06-D3(BJ)": -0.62, "ωB97M-V": -0.55, "spread": "0.21 eV (45%)"}, "desorption_barrier_of_the_by_product_eV": {"r²SCAN+rVV10": 0.43, "rev-vdW-DF2": 0.41, "optB88-vdW": 0.52, "HSE06-D3(BJ)": 0.48, "ωB97M-V": 0.45, "spread": "0.11 eV (26%)"}, "vibrations": "calculated", "log10_prefactor_per_second_at_250_C": 11.3}}}, "inhibitor_layers": {"Mo(110)": {"form": "a layer of SiC₆H₁₇N₂ from SiMe₂(NMe₂)₂, held by C–Mo and N–Mo bonds (SiMe₂(NMe₂)₂ → SiC₆H₁₇N₂* + ½ H₂)", "doubts": ["Some of these results are doubtful; see the notes after them."], "molecules_in_the_cell": 3, "molecules_per_nm2": 2.0, "height_Å": 5.6, "bonds_to_the_face": {"C–Mo": {"for_each_molecule": 2.3, "mean_Å": 2.39}, "N–Mo": {"for_each_molecule": 1.7, "mean_Å": 2.5}}, "share_of_the_face_hidden_from_above": 0.94, "widest_opening_from_above_Å": 1.3, "widest_opening_with_one_missing_Å": 5.2, "energy_of_adding_the_first_eV": {"r²SCAN+rVV10": -2.08, "rev-vdW-DF2": -1.85, "optB88-vdW": -1.8, "spread": "0.28 eV (13%)"}, "loss_by_heat": {"equation": "C₆H₁₇N₂Si* → CH₂* + C₅H₁₅N₂Si*", "doubts": ["Only the scission of one of each molecule's Si–C bonds was searched. Its other bonds may part far sooner.", "Some of these results are doubtful; see the notes after them."], "reaction_energy_eV": {"r²SCAN+rVV10": -0.36, "rev-vdW-DF2": -0.3, "optB88-vdW": -0.18, "spread": "0.18 eV (50%)"}, "vibrations": "calculated and estimated", "log10_rate_of_crossing_its_top_per_molecule_per_second": {"r²SCAN+rVV10": [10.2, 10.7, 11.1], "rev-vdW-DF2": [10.7, 11.1, 11.4], "optB88-vdW": [9.7, 10.3, 10.7], "spread": [1.0, 0.8, 0.7]}, "notes_on_the_results": {"doubts": ["By r²SCAN+rVV10 at 250 °C its product mostly falls back, so its rate of crossing is an upper limit on its decomposing by this path.", "In C₆H₁₇N₂Si* → CH₂* + C₅H₁₅N₂Si* nothing was followed to the gas. Its products lie where the path ended, which may be far above their lowest places. So the molecule may decompose nearly as fast as it crosses that top."]}}, "notes_on_the_results": {"doubts": ["The program warned of the cell with 4 molecules (density in vacuum)."]}}, "Si₃N₄": {"no_layer": "No layer was built, since by r²SCAN+rVV10 the whole molecule leaves within a second even at 100 °C, and no reaction that was found would leave a lasting product within an hour at 1 kPa and up to 400 °C."}}, "precursor_on_a_full_layer": {"Mo(110)": {"note": "These take the layer as given, though r²SCAN+rVV10 doesn't show it to stay at 150 or 250 or 350 °C.", "cell": "1.54 nm², with 166 atoms in the slab and its layer, 2×2 k-points and a cutoff of 510 eV", "not_searched": ["The clean face's reaction Mo(NtBu)₂(NMe₂)₂ → C₁₂H₂₉MoN₄* + H*, by C–H scission wasn't searched here."], "whole_molecule": {"held_by": "no bond or hydrogen bond, going by distances", "shortest_distances_Å": {"its H to an inhibitor's H": 2.26}, "height_of_its_Mo_above_the_undisturbed_layer's_highest_heavy_atom_Å": 3.0, "bader_charge_of_the_bound_molecule_e": -0.01, "binding_energy_eV": {"r²SCAN+rVV10": -0.77, "rev-vdW-DF2": -0.66, "optB88-vdW": -1.02, "spread": "0.36 eV (47%)"}, "vibrations": "estimated", "desorption": {"log10_rate_constant_per_second": {"r²SCAN+rVV10": [11.9, "at once", "at once"], "rev-vdW-DF2": ["at once", "at once", "at once"], "optB88-vdW": [8.9, 11.0, 12.4]}}}, "other_reactions": [{"equation": "Mo(NtBu)₂(NMe₂)₂ → Mo(NtBu)₂(NMe₂)* + NMe₂*", "doubts": ["Its way in between the inhibitors wasn't followed all the way from the gas, and may have a higher point.", "Some of these results are doubtful; see the notes after them."], "r²SCAN+rVV10": {"reaction_energy_eV": -0.19}, "notes_on_the_results": {"doubts": ["Its saddle wasn't followed down to the reactants and the products.", "Its product has a MoC₁₀H₂₄N₃ with no bond to the face or the layer. Whether that would stay wasn't calculated.", "The search moved inhibitors by up to 2.8 Å across the face, and the energies include that. No barrier to those moves was calculated, so the layer may block more than this shows."]}}]}}, "precursor_on_a_layer_with_one_molecule_missing": {"Mo(110)": {"note": "These take the layer as given, though r²SCAN+rVV10 doesn't show it to stay at 150 or 250 or 350 °C.", "cell": "1.54 nm², with 140 atoms in the slab and its layer, 2×2 k-points and a cutoff of 510 eV", "doubts": ["Some of these results are doubtful; see the notes after them."], "not_searched": ["No further reaction was searched, since in the learned potential the precursor reacts freely with the face itself."], "whole_molecule": {"held_by": "bonding of its N to the face's Mo, bonding of its Mo to the face's Mo and bonding of its C to the face's Mo", "shortest_distances_Å": {"its Mo to the face's Mo": 3.02, "its N to the face's Mo": 2.04}, "height_of_its_Mo_above_the_undisturbed_layer's_highest_heavy_atom_Å": -1.7, "bader_charge_of_the_bound_molecule_e": -0.74, "binding_energy_eV": {"r²SCAN+rVV10": -1.52, "rev-vdW-DF2": -1.11, "optB88-vdW": -1.49, "spread": "0.41 eV (27%)"}, "vibrations": "estimated", "desorption": {"log10_prefactor_per_second_at_250_C": 24.5, "log10_rate_constant_per_second": {"r²SCAN+rVV10": [6.1, 9.7, 12.0], "rev-vdW-DF2": [10.9, "at once", "at once"], "optB88-vdW": [6.4, 9.9, 12.2], "spread": [4.8, null, null]}}}, "fastest_reaction_by_r²SCAN+rVV10_at_250_C": {"equation": "Mo(NtBu)₂(NMe₂)₂ → Mo(NtBu)(NMe₂)₂* + NtBu*", "doubts": ["Some of these results are doubtful; see the notes after them."], "sort": "scission of its Mo–NtBu bond", "lengths_at_its_top_Å": {"Mo–N, parting": 2.61}, "reaction_energy_eV": {"r²SCAN+rVV10": -2.16, "rev-vdW-DF2": -1.61, "optB88-vdW": -1.97, "spread": "0.55 eV (25%)"}, "vibrations": "estimated", "log10_prefactor_per_second_at_250_C": 12.4, "notes_on_the_results": {"doubts": ["By r²SCAN+rVV10 at 250 °C its product mostly falls back, so its rate rests on the assumed further step, and would be higher if that is quicker, as when its parts move apart on the metal or one of them desorbs.", "Its saddle wasn't followed down to the reactants and the products.", "The search moved inhibitors by up to 3.8 Å across the face, and the energies include that. No barrier to those moves was calculated, so the layer may block more than this shows."]}}, "notes_on_the_results": {"doubts": ["The search moved inhibitors by up to 3.3 Å across the face, and the energies include that. No barrier to those moves was calculated, so the layer may block more than this shows."]}}}, "comparison": {"about": "These are calculated steps on ideal slabs, and no forecast of whether or where a film grows, even where the methods agree. A rule that we built on such steps called 22 of 50 published cases of selective deposition rightly (44%), where always saying “no selectivity” gets 25. What follows comes from the same states as the rates above. The precursor's uptake is how often an empty site gains it for at least a second. Where the bound molecule stays that long, every collision is assumed to count, less any that a calculated saddle before that state turns back. Otherwise it's the collisions times the chance of its likeliest reaction that leaves its central atom there. It has a range where a product can fall back or carry that atom off, or where the whole molecule, if it ignored its neighbours, would fill most sites but leaves within a second, as the further step that uses that state up takes a second or no time. Where r²SCAN+rVV10 has a by-product leave within that second, its calculated exit is the further step, and gives no range. By our own criterion the inhibitor stays where a lone molecule takes the layer's form within 100 s at 100 Pa, and then can't return to the gas within a second. A form that loses an H to a metal, or an acidic one to a bare metallic nitride's N or a metal's adsorbed O (whose hop to the metal is assumed), stays instead unless it's over 0.2 eV uphill in free energy, with that H adsorbed or gone as H₂ at 0.1 Pa, and always where we lack the H's energy. The layer is then taken to be complete, unless heat removes one of its molecules, or takes one over the top of a scission on a metal (other than a β hydrogen's), within a second, which may only thin it, and the precursor then has no rate. Nor has it where a form that wouldn't last crosses such a top, or loses one of two fragments other than H, sooner than it returns to the gas. Otherwise, where no form stays the surface is taken to be clean, though a few molecules may still break there, and where only another form does, whose layer wasn't calculated, the precursor has no rate. A layer is full by our own cut-off on what a further molecule gains, and a missing molecule's site is as it was before the inhibitor came. Further bonds, cross-links and reactions of a molecule's leftover ligands are left out, and only a few sorts of loss were searched. A form that has given off a by-product is assumed not to return, though on a hydroxylated oxide it might, by taking a neighbouring OH's proton.", "the_inhibitor's_fate": {"Mo(110)": {"note": "These leave out a possible way of decomposing, which wasn't searched.", "r²SCAN+rVV10": ["thins or decomposes", "thins or decomposes", "thins or decomposes"], "rev-vdW-DF2": ["thins or decomposes", "thins or decomposes", "thins or decomposes"], "optB88-vdW": ["thins or decomposes", "thins or decomposes", "thins or decomposes"]}, "Si₃N₄": {"r²SCAN+rVV10": ["reacts too slowly to stay", "reacts too slowly to stay", "reacts too slowly to stay"], "rev-vdW-DF2": ["reacts too slowly to stay", "reacts too slowly to stay", "reacts too slowly to stay"], "optB88-vdW": ["reacts too slowly to stay", "reacts too slowly to stay", "reacts too slowly to stay"], "HSE06-D3(BJ)": ["reacts too slowly to stay", "reacts too slowly to stay", "reacts too slowly to stay"], "ωB97M-V": ["reacts too slowly to stay", "reacts too slowly to stay", "reacts too slowly to stay"]}}, "log10_of_the_precursor's_uptake_on_Mo(110)_over_that_on_Si₃N₄": {"without the inhibitor": {"r²SCAN+rVV10": [4.6, 5.5, 6.0], "rev-vdW-DF2": [6.9, 7.3, 7.6], "optB88-vdW": [2.8, 4.0, 4.8], "spread": [4.1, 3.3, 2.8]}}, "at_250_C": {"the inhibitor": "By r²SCAN+rVV10, on Mo(110) the inhibitor thins or decomposes, and on Si₃N₄ it reacts too slowly to stay. On Mo(110) heat breaks up a better-held molecule of the layer in very roughly 10^-11 s (C₆H₁₇N₂Si* → CH₂* + C₅H₁₅N₂Si*, -0.4 eV), though its fragments may rejoin. What that leaves can differ from the calculated gap.", "without the inhibitor": "By r²SCAN+rVV10, on Mo(110) the precursor binds by 5.3 eV and stays, and is assumed to be taken up at every collision, which is an upper limit, as any barrier on its way in is left out. On Si₃N₄ the precursor is taken up by reacting (N–H* + Mo(NtBu)₂(NMe₂)₂ → N–Mo(NtBu)₂(NMe₂)* + HNMe₂), at about 10^-1 s⁻¹. Its calculated uptake is at least tenfold faster on Mo(110) by all 3 methods. It's over 1 s⁻¹ on both by optB88-vdW."}}, "run_times": {"about": "Measured hours of all the calculations that this pair draws on, most of which other records share. A card is a GPU.", "programs": ["dft", "dft", "PET-MAD-S 1.6.0", "dft-python", "simple-dftd3 1.7"], "r²SCAN+rVV10": {"core_hours": 3042.24, "card_hours": 1.41}, "rev-vdW-DF2": {"core_hours": 187.52}, "optB88-vdW": {"core_hours": 185.03}, "HSE06-D3(BJ)": {"core_hours": 2.07, "card_hours": 0.1}, "ωB97M-V": {"core_hours": 0.23, "card_hours": 0.33}, "searches, and other runs": {"core_hours": 643.77, "card_hours": 0.24}}}